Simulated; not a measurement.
{"formula": "LiH2PO2", "space_group": "C2/m", "property": "Seebeck coefficient against doping and temperature", "of": {"carriers": "electrons"}, "method": {"name": "Boltzmann equation at a constant relaxation time, on r²SCAN's bands with spin–orbit coupling and without rVV10", "program": "The DFT code and BoltzTraP2 26.3.1", "known_error": "In our only tests with gaps over 1 eV in r²SCAN, on three oxides and TiCoSb, whose gaps reach 2.2 eV, it fell short of all 14 measured coefficients, typically by a third."}, "notes": ["BoltzTraP2 interpolated the bands from 435 k-points that symmetry leaves distinct, and misses further points near the edges by about 1 meV.", "Each mass is that of one parabolic band with as many electrons and the same conductivity or Seebeck coefficient.", "The values without an axis are for grains of all orientations side by side. In so low a symmetry the axes are the conductivity's principal ones, which are found anew at each doping and temperature.", "While one sign of carrier conducts, the coefficient depends on how the relaxation time changes with energy, and not on its length. The second set of values has scattering in proportion to the density of states, which in doped crystals missed measurements by more, nearly always falling short, and sometimes had the wrong sign.", "Doping only moves the Fermi level in the static crystal's bands, which is crude at 10²¹ per cm³. Phonon drag and polarons are left out, and whether the crystal can be so doped or so heated isn't calculated.", "The remaining notes are on the crystal's structure and ground state.", "The gap in r²SCAN+rVV10 is typically 20 to 30% too narrow, by our tests."], "caution": "Some of these results are doubtful; see the notes after them.", "values": {"net_doping_per_cm3": [1e+18, 1e+19, 1e+20, 1e+21], "seebeck_coefficient_microvolt_per_K": {"300 K": [-587, -389, -200, -62], "600 K": [-678, -480, -285, -115], "900 K": [-731, -533, -336, -154]}, "seebeck_coefficient_with_scattering_by_density_of_states_microvolt_per_K": {"300 K": [-525, -330, -153, -39], "600 K": [-625, -427, -235, -81], "900 K": [-684, -486, -291, -124]}, "seebeck_coefficient_by_axis_microvolt_per_K": {"best conducting": {"300 K": [-593, -396, -207, -69], "600 K": [-690, -492, -297, -124], "900 K": [-742, -544, -348, -162]}, "second": {"300 K": [-581, -383, -193, -46], "600 K": [-657, -459, -263, -81], "900 K": [-695, -496, -299, -109]}, "third": {"300 K": [-566, -369, -177, -25], "600 K": [-643, -445, -250, -98], "900 K": [-709, -511, -316, -154]}}, "conductivity_over_relaxation_time_1e18_per_ohm_m_s": {"300 K": [0.029, 0.28, 2.8, 24], "600 K": [0.026, 0.26, 2.6, 24], "900 K": [0.025, 0.25, 2.4, 23]}, "conductivity_over_relaxation_time_by_axis_1e18_per_ohm_m_s": {"best conducting": {"300 K": [0.055, 0.55, 5.5, 54], "600 K": [0.054, 0.54, 5.4, 54], "900 K": [0.054, 0.54, 5.4, 54]}, "second": {"300 K": [0.02, 0.2, 1.9, 14], "600 K": [0.016, 0.16, 1.6, 12], "900 K": [0.013, 0.13, 1.3, 10]}, "third": {"300 K": [0.011, 0.11, 1.0, 4.7], "600 K": [0.0078, 0.078, 0.74, 4.8], "900 K": [0.0064, 0.064, 0.62, 5.0]}}, "fermi_level_above_the_conduction_band_bottom_eV": {"300 K": [-0.11, -0.05, 0.02, 0.16], "600 K": [-0.28, -0.16, -0.03, 0.15], "900 K": [-0.47, -0.29, -0.1, 0.13]}, "conductivity_mass_in_electron_masses": {"300 K": [0.99, 0.99, 1.0, 1.2], "600 K": [1.1, 1.1, 1.1, 1.2], "900 K": [1.1, 1.1, 1.2, 1.2]}, "seebeck_mass_in_electron_masses": {"300 K": [2.1, 2.1, 2.1, 2.1], "600 K": [2.1, 2.1, 2.1, 2.1], "900 K": [2.1, 2.1, 2.1, 2.1]}, "highest_power_factor_over_relaxation_time_1e10_W_per_m_K2_s": {"300 K": 12, "600 K": 32, "900 K": 54}, "doping_at_that_power_factor_per_cm3": {"300 K": 2e+20, "600 K": 7e+20, "900 K": 1e+21}, "seebeck_coefficient_at_that_power_factor_microvolt_per_K": {"300 K": -139, "600 K": -142, "900 K": -154}, "gap_of_these_bands_eV": 5.74}, "structure": {"cell": {"a": 9.424, "b": 5.246, "c": 6.294, "beta": 110.16}, "sites": [["Li", "4g", 0, 0.2502, 0], ["H", "8j", 0.1462, 0.2115, 0.5696], ["P", "4i", 0.1872, 0, 0.7172], ["O", "4i", 0.0892, 0, 0.8628], ["O", "4i", 0.3567, 0, 0.8311]], "relaxed_in": "r²SCAN+rVV10", "starting_structure": "a measured one from the Crystallography Open Database"}, "ground_state": {"method": "r²SCAN+rVV10", "program": "dft", "energy_above_hull_meV_per_atom": 55, "magnetic_order": "none"}, "notes_on_the_results": {"notes": ["The bands have a gap of 5.74 eV, against a gap of 5.74 eV without spin–orbit coupling. Without spin–orbit coupling the ground state has a narrower gap, of 5.63 eV, but these bands' own was kept.", "Within 0.3 eV of their bottom, the conduction bands have minima at the zone-boundary point k = (1, 0, 0) (one valley), at the zone-boundary point k = (0, 0, 0.5) (one valley, 0.01 eV higher) and at the zone-boundary point k = (0, 0, 0.5) (one valley, 0.22 eV higher). Here k is in the reciprocal axes of the conventional cell. Valleys with a barrier of under 15 meV between them count as one.", "The highest power factor is sought among the dopings of 10¹⁷ to 10²¹ per cm³ that give the coefficient the carriers' own sign, and leave the Fermi level within 0.5 eV of the gap. At 900 K it is still rising at one of those limits.", "The remaining notes are on the crystal's structure and ground state.", "Its volume ends 5% smaller than in the measured structure from which it began. The calculation leaves out thermal and zero-point expansion."]}, "run_times": {"this_property": ["r²SCAN single point, 2 runs (12 atoms): 6 s (72 k-points) and 10 s (280 k-points) on 4 vCPUs (AMD EPYC).", "r²SCAN single point with band energies (12 atoms, 72 k-points, bands at 115 k-points): 8 s on 16 vCPUs (AMD EPYC).", "r²SCAN single point with band energies, 3 runs (12 atoms, 72 k-points): from 6 s (bands at 22 k-points) to 7 s (bands at 23 k-points) on 4 vCPUs (AMD EPYC), summing to 19 s.", "r²SCAN+SOC single point with band energies, 3 runs (12 atoms, 72 k-points): from 8 s (bands at 80 k-points) to 42 s (bands at 243 k-points) on 16 vCPUs (AMD EPYC), summing to 65 s.", "BoltzTraP2, band interpolation and Boltzmann transport (12 atoms, 9 bands, 435 irreducible k-points): 8 s on 4 vCPUs (Intel Xeon).", "BoltzTraP2, band interpolation and search for valleys (12 atoms, 9 bands, 435 irreducible k-points): 4 s on 4 vCPUs (Intel Xeon).", "Together these used 23 vCPU-minutes."]}}